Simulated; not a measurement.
{"formula": "BaMnO3", "space_group": "R-3m", "property": "relaxed structure and formation energy", "method": {"name": "r²SCAN+U (U = 1.7 eV on Mn)", "program": "dft", "known_error": "On oxides and halides with a U in our tests, it missed measured formation enthalpies by 0.03 eV per atom and volumes by 1% on average. Its competing phases and elements may have used any of our builds. Put on one zero, their energies agreed within 0.13 meV per atom in nine of ten, but about one magnetic run in fifty ended in another state."}, "notes": ["A learned potential took the relaxation's first steps, and DFT finished it. No distortion of lower symmetry was looked for, except any that an order of spins or orbitals brings, so the crystal may be unstable against one.", "The hull is built from a list of measured and predicted phases of these elements, in the same method. Most of those were relaxed by a learned potential and then loosely by DFT, which in a few left the potential's cell as it was.", "The energies of the metals with a U, and of O₂, F₂ and Cl₂, each have a shift that is fitted to measured formation enthalpies.", "A label such as Ba1 counts that element's sites, in the structure's order.", "A crystal with this formula and space group has been made, but this one began from another, predicted structure, and needn't have the same arrangement of atoms.", "The formation energy is relative to bcc Ba, Mn's fitted energy and O₂'s fitted energy.", "The relaxed crystal is itself among the listed phases, one from the Materials Project.", "Its gap is called direct or indirect in the zone of the magnetic cell, which is twice as large as the crystal's primitive cell and folds its bands.", "In our tests on oxides, the gap in r²SCAN with a U missed measured ones by 0.5 eV on average, and was about as often too wide as too narrow.", "r²SCAN+U can choose the wrong magnetic order, or give one to a crystal that really has none."], "structure": {"cell": {"a": 5.689, "c": 35.466}, "sites": [["Ba", "3a", 0, 0, 0], ["Ba", "6c", 0, 0, 0.1337], ["Ba", "6c", 0, 0, 0.2654], ["Mn", "3b", 0, 0, 0.5], ["Mn", "6c", 0, 0, 0.3614], ["Mn", "6c", 0, 0, 0.4312], ["O", "9e", 0.5, 0, 0], ["O", "18h", 0.1464, 0.8536, 0.6028], ["O", "18h", 0.1489, 0.8511, 0.466]], "relaxed_in": "r²SCAN+U (U = 1.7 eV on Mn)", "before_relaxation": {"source": "a calculated one from the Materials Project", "space_group": "R-3m", "cell": {"a": 5.707, "c": 35.612}, "sites": [["Ba", "3a", 0, 0, 0], ["Ba", "6c", 0, 0, 0.1341], ["Ba", "6c", 0, 0, 0.2647], ["Mn", "3b", 0, 0, 0.5], ["Mn", "6c", 0, 0, 0.3611], ["Mn", "6c", 0, 0, 0.4309], ["O", "9e", 0.5, 0, 0], ["O", "18h", 0.146, 0.854, 0.6029], ["O", "18h", 0.1481, 0.8519, 0.4659]]}}, "values": {"formation_energy_eV_per_atom": -2.54, "energy_above_hull_meV_per_atom": 0, "band_gap_eV": 2.36, "gap_is_direct": false, "least_direct_gap_eV": 2.43, "density_g_per_cm3": 6.02, "volume_Å3_per_atom": 13.25, "magnetic_order": "antiferromagnetic", "kind_of_order_is_decided_in_this_method": true, "net_moment_μB_per_formula_unit": 0.0, "dimensions_of_bonding": 3, "is_polar": false, "nearest_neighbours_Å": {"Mn–O": 1.88, "Ba–O": 2.84}, "neighbours": {"Ba1 and Ba3": "12 O at 2.84 to 2.93 Å", "Ba2": "12 O (6 at 2.85, 3 at 2.99 and 3 at 3.09 Å) [BaO₁₂ anticuboctahedron]", "Mn1, Mn2 and Mn3": "6 O at 1.88 to 1.92 Å [MnO₆ octahedron, angles 81 to 97°]", "O1": "2 Mn at 1.92 Å (180° apart) and 4 Ba (2 at 2.84 and 2 at 2.92 Å)", "O2 and O3": "2 Mn at 1.88 to 1.92 Å (79 to 81° apart) and 4 Ba at 2.85 to 3.09 Å"}, "shortest_distances_of_other_pairs_Å": {"Mn–Mn": 2.44, "Ba–Mn": 3.41}, "lowest_mixture_of_other_formulas": [{"formula": "Ba6Mn5O16", "space_group": "Cmce", "share_of_atoms": 0.879, "formation_energy_eV_per_atom": -2.586, "structure_is_from": "the Materials Project"}, {"formula": "BaMn8O16", "space_group": "P-1", "share_of_atoms": 0.116, "formation_energy_eV_per_atom": -2.064, "structure_is_by_analogy": true}, {"formula": "O2", "share_of_atoms": 0.005}], "energy_above_that_mixture_meV_per_atom": -27}, "measured": ["The measured Néel temperature is about 230 K, from the magnetisation, on a polycrystal (Poojitha et al., arXiv:2011.00757, 2020).", "Measured on BaMnO3 (β, hexagonal, P63/mmc): density 6.07 g/cm³ (pycnometry).", "Measured on BaMnO3 (β, hexagonal, P63/mmc): density 6.11 g/cm³ (X-ray density).", "Measured on BaMnO3 (P63/mmc): volume 13.54 Å³/atom (diffraction).", "Measured on BaMnO3 (P63/mmc): volume 13.03 Å³/atom (diffraction)."], "notes_on_the_results": {"notes": ["Through their 12 O, Ba1 and Ba2 each share faces with 8 Ba and 6 Mn, and corners with 6 Ba and 6 Mn. Through its 12 O, Ba3 shares faces with 7 Ba and 7 Mn, and corners with 9 Ba and 3 Mn. Through their 6 O, Mn1 and Mn3 each share faces with 6 Ba and 2 Mn, and corners with 6 Ba. Through its 6 O, Mn2 shares faces with 7 Ba and 1 Mn, and corners with 3 Ba and 3 Mn (Mn–O–Mn 180°).", "Another structure of this formula, a measured one (COD 4002228) in space group P6_3/mmc, lies 1 meV per atom above the crystal, which counts as a tie, and its volume is about 3% larger.", "Occupations of the d shells' natural orbitals, out of 1 for each spin, with U = 1.7 eV on Mn: Mn1, majority 0.99 × 2, 0.98, 0.49 × 2 and minority 0.34 × 2, 0.16, 0.14 × 2; Mn2, majority 0.99 × 3, 0.48 × 2 and minority 0.32 × 2, 0.16, 0.15 × 2; Mn3, majority 0.99 × 2, 0.98, 0.49 × 2 and minority 0.34 × 2, 0.15, 0.14 × 2."]}, "run_times": {"relaxation_and_ground_state": ["The learned potential PET-OMat, first guess at the structure, which DFT may not use (25 atoms): 15 s on 4 vCPUs (AMD EPYC).", "r²SCAN+U single point, 12 runs (25 atoms, 32 k-points): from 10 s (light settings) to 40 s (spin-polarised) on 4 vCPUs, summing to 4.6 min.", "r²SCAN+U single point, 14 runs (spin-polarised): from 9 s (50 atoms, 16 k-points, light settings) to 23 s (50 atoms, 100 k-points) on 16 vCPUs (AMD EPYC), summing to 3.1 min.", "r²SCAN+U relaxation, 5 runs (spin-polarised, 6 steps): from 14 s to 21 s (both of those: 50 atoms, 16 k-points) on 16 vCPUs (AMD EPYC), summing to 89 s.", "r²SCAN+U single point with band energies, 3 runs (50 atoms, 100 k-points, spin-polarised): from 21 s (bands at 8 k-points) to 35 s (bands at 19 k-points) on 16 vCPUs (AMD EPYC), summing to 83 s.", "Together these used 1.9 vCPU-hours."]}}